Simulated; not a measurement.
{"formula": "Mg2GaPN4", "space_group": "Pmn2_1", "property": "surface energy and band edges", "of": {"face": "(2 3 0)", "termination": "MgGa (out of Mg4Ga2P2N4), with N at 0.13 Å, N at 0.23 Å, Mg3GaP2N4 (out of Mg4Ga2P2N4) at 1.56 Å and N at 1.73 Å beneath it as cut"}, "method": {"name": "r²SCAN on a slab, with HSE06 for the band edges that are marked so", "program": "dft", "known_error": "In our tests on ten faces, ionisation energies were on average 0.4 eV off in HSE06 and 0.8 in r²SCAN, and up to 1.1 and 1.7 too low (MgO), and seven faces' affinities 0.3 and 0.4 eV off on average, and up to 0.9 and 1.2; the surface energy is untested."}, "notes": ["The band edges are the crystal's own, and leave out the face's states in the gap.", "The cut isn't flat, but goes round some atoms.", "The cut breaks 10.9 Mg–N (2.05 to 2.07 Å) and 3.6 Ga–N (2.01 Å) bonds per nm², for the two new faces together.", "The slab is bare and stoichiometric. A learned potential (PET-OMat) chose its cut and starting positions, from which r²SCAN relaxed it, with its middle held. A reconstruction may have been missed.", "The remaining notes are on the crystal's structure and ground state.", "The gap in r²SCAN is typically 20 to 30% too narrow, by our tests."], "values": {"surface_energy_J_per_m2": 1.58, "ionisation_energy_eV": 4.46, "electron_affinity_eV": 1.33, "ionisation_energy_hse06_eV": 5.01, "electron_affinity_hse06_eV": 0.96, "gap_at_face_eV": 2.58, "empty_surface_states_below_conduction_bottom_eV": 0.55, "tensile_surface_stress_averaged_over_directions_N_per_m": 0.4, "outer_atoms_move_out_from_slab_middle_A": {"Ga": -0.32, "Mg": -0.06}}, "structure": {"cell": {"a": 6.144, "b": 5.633, "c": 5.075}, "sites": [["Mg", "4b", 0.2479, 0.171, 0], ["Ga", "2a", 0, 0.3542, 0.4933], ["P", "2a", 0, 0.6644, 0.9904], ["N", "2a", 0, 0.3924, 0.1112], ["N", "2a", 0, 0.6553, 0.667], ["N", "4b", 0.2226, 0.8126, 0.089]], "relaxed_in": "r²SCAN", "starting_structure": "a calculated one from the Alexandria database", "slab": {"atoms": 176, "thickness_A": 17.6, "surface_cell": {"a": 5.08, "b": 21.6, "gamma": 90.0}}}, "ground_state": {"method": "r²SCAN", "program": "dft", "energy_above_hull_meV_per_atom": 34, "magnetic_order": "none"}, "run_times": {"this_property": ["The learned potential PET-OMat, first guess at the structure, which DFT may not use (16 atoms): 5 s on 4 vCPUs (AMD EPYC).", "The learned potential PET-OMat, screening and relaxations of candidate slabs, 4 runs (at most 128 atoms): from 76 s (1 face) to 11 min (13 faces) on 16 vCPUs, summing to 18 min.", "r²SCAN relaxation in a fixed cell, 5 runs (cell with vacuum, 5 steps): from 26 s (48 atoms, 8 k-points) to 94 s (176 atoms, 4 k-points) on 16 vCPUs (AMD EPYC), summing to 4.6 min.", "r²SCAN relaxation in a fixed cell (32 atoms, 12 k-points, cell with vacuum, 5 steps): 22 s on 4 vCPUs (AMD EPYC 9R45).", "r²SCAN single point, 11 runs: from 22 s (48 atoms, 12 k-points, cell with vacuum) to 6.2 min (96 atoms, 60 k-points, cell with vacuum) on 16 vCPUs (AMD EPYC), summing to 15 min.", "r²SCAN single point, 9 runs: from 9 s (16 atoms, 80 k-points) to 2.2 min (48 atoms, 16 k-points, cell with vacuum) on 4 vCPUs, summing to 5.8 min.", "r²SCAN single point with band energies, 3 runs (cell with vacuum): from 51 s (48 atoms, 16 k-points, bands at 22 k-points) to 5.2 min (176 atoms, 4 k-points, bands at 13 k-points) on 16 vCPUs (AMD EPYC), summing to 7.7 min.", "r²SCAN single point with band energies, 2 runs (16 atoms, bands at 1 k-point): 17 s (36 k-points) and 19 s (54 k-points) on 4 vCPUs (AMD EPYC).", "HSE06 single point with band energies (16 atoms, 36 k-points, bands at 1 k-point): 17 s on 16 vCPUs (AMD EPYC).", "HSE06 single point, 2 runs (6 k-points, cell with vacuum): 2.0 min (32 atoms) and 7.1 min (48 atoms) on 16 vCPUs (AMD EPYC).", "HSE06 single point (112 atoms, 3 k-points, cell with vacuum): 94 min on 32 vCPUs (AMD EPYC).", "Together these used 65 vCPU-hours.", "These runs were for 5 cuts of its faces together."]}}